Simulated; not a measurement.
{"formula": "CuAu5Al4", "space_group": "Immm", "property": "relaxed structure and formation energy", "method": {"name": "r²SCAN", "program": "our DFT code", "known_error": "On alloys and other crystals with few anions or none in our tests, it missed measured formation enthalpies by 0.05 eV per atom and volumes by 1.5% on average. Its competing phases and elements may have used any of our builds. Put on one zero, their energies agreed within 0.13 meV per atom in nine of ten, but about one magnetic run in fifty ended in another state."}, "notes": ["A learned potential took the relaxation's first steps, and DFT finished it. No distortion of lower symmetry was looked for, except any that an order of spins or orbitals brings, so the crystal may be unstable against one.", "The values with spin–orbit coupling rest on a further run, with no atom moved. All the others leave it out. In our tests on six compounds, our DFT code and VASP differed by 0.01 eV per atom on average in the coupling's effect on the formation energy.", "The hull is built from a list of measured and predicted phases of these elements, in the same method. Most of those were relaxed by a learned potential and then loosely by DFT, which in a few left the potential's cell as it was.", "In our tests the cohesive energies of 22 transition metals missed by 0.4 eV per atom on average, and a compound carries its elements' errors in proportion.", "The states at the Fermi level are averaged over about 0.1 eV.", "A label such as Au1 counts that element's sites, in the structure's order.", "The formation energy is relative to fcc Cu, fcc Au and fcc Al.", "Our list of phases has no other structure of this formula, so none was compared."], "structure": {"cell": {"a": 4.101, "b": 7.811, "c": 10.418}, "sites": [["Cu", "2a", 0, 0, 0], ["Au", "2c", 0.5, 0.5, 0], ["Au", "8l", 0, 0.3158, 0.3463], ["Al", "4g", 0, 0.309, 0], ["Al", "4i", 0, 0, 0.2457]], "relaxed_in": "r²SCAN", "before_relaxation": {"source": "a calculated one from the Alexandria database", "space_group": "Immm", "cell": {"a": 4.1, "b": 8.016, "c": 10.467}, "sites": [["Cu", "2a", 0, 0, 0], ["Au", "2c", 0.5, 0.5, 0], ["Au", "8l", 0, 0.3163, 0.3452], ["Al", "4g", 0, 0.307, 0], ["Al", "4i", 0, 0, 0.247]]}}, "values": {"formation_energy_eV_per_atom": -0.275, "energy_above_hull_meV_per_atom": 79, "cohesive_energy_eV_per_atom": 3.81, "band_gap_eV": 0.0, "states_at_fermi_level_per_eV_per_atom": 0.23, "unenhanced_sommerfeld_coefficient_mJ_per_K2_per_mol_of_atoms": 0.54, "density_g_per_cm3": 11.51, "volume_Å3_per_atom": 16.69, "magnetic_order": "none", "formation_energy_with_spin_orbit_eV_per_atom": -0.296, "band_gap_with_spin_orbit_eV": 0.0, "states_at_fermi_level_with_spin_orbit_per_eV_per_atom": 0.23, "dimensions_of_bonding": 3, "is_polar": false, "nearest_neighbours_Å": {"Cu–Al": 2.41, "Au–Al": 2.54}, "neighbours": {"Cu": "4 Al (2 at 2.41 and 2 at 2.56 Å) and 8 Au at 2.97 Å [cuboctahedron]", "Au1": "6 Al (4 at 2.54 and 2 at 2.65 Å) and 4 Au at 2.94 Å", "Au2": "5 Al (3 at 2.68 and 2 at 2.78 Å), 5 Au at 2.88 to 3.20 Å and 2 Cu at 2.97 Å", "Al1": "1 Cu at 2.41 Å, 6 Au (2 at 2.54 and 4 at 2.78 Å) and 1 Al at 2.98 Å", "Al2": "1 Cu at 2.56 Å and 7 Au (1 at 2.65 and 6 at 2.68 Å)"}, "lowest_mixture_of_other_formulas": [{"formula": "Au7Al4", "space_group": "P2_1/m", "share_of_atoms": 0.605, "formation_energy_eV_per_atom": -0.349, "structure_is_from": "our own calculations"}, {"formula": "Cu2AuAl", "space_group": "Pmmn", "share_of_atoms": 0.2, "formation_energy_eV_per_atom": -0.245, "structure_is_by_analogy": true}, {"formula": "AuAl2", "space_group": "Fm-3m", "share_of_atoms": 0.195, "formation_energy_eV_per_atom": -0.483, "structure_is_from": "the Materials Project"}], "energy_above_that_mixture_meV_per_atom": 79}, "notes_on_the_results": {"notes": ["No lower state came from starting with parallel spins."]}, "run_times": {"relaxation_and_ground_state": ["The learned potential PET-MAD, first guess at the structure, which DFT may not use (10 atoms): 12 s on 4 vCPUs (AMD EPYC).", "Our DFT code, r²SCAN single point, 5 runs (10 atoms): from 9 s (288 k-points, light settings) to 18 s (540 k-points) on 4 vCPUs (AMD EPYC), summing to 69 s.", "Our DFT code, r²SCAN relaxation, 2 runs (10 atoms, 6 steps): 12 s (288 k-points) and 17 s (540 k-points) on 16 vCPUs (AMD EPYC).", "Our DFT code, r²SCAN single point with band energies (10 atoms, 288 k-points, bands at 244 k-points): 12 s on 16 vCPUs (AMD EPYC).", "Our DFT code, r²SCAN single point with density of states (10 atoms, 135 k-points, 1,080-point k-mesh for the density of states): 11 s on 16 vCPUs (AMD EPYC).", "Our DFT code, r²SCAN+SOC single point with density of states (10 atoms, 135 k-points, 1,080-point k-mesh for the density of states): 27 s on 16 vCPUs (AMD EPYC).", "Together these used 26 vCPU-minutes."]}}